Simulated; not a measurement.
{"formula": "CaNi2Si3", "space_group": "C2/m", "property": "Bader charges", "method": {"name": "r²SCAN, with Bader's analysis of the density", "program": "our DFT code", "known_error": "In our tests on over 100 crystals, our DFT code's and VASP's mean charges of an element differed by 0.01 e in the median, and by about 0.3 e at most, in perchlorates, where our DFT code's match a calculation with all the electrons."}, "notes": ["Sites are numbered by element in the order of the structure's list, and are given only where an element's atoms differ by 0.05 e or more.", "A Bader charge is not an oxidation state: in a salt it's usually smaller, and in an alloy it also counts how the atoms share the space.", "Our own script averages the atoms' charges, and gives any maximum of the density on a bond between two like atoms of a non-metal or metalloid to those atoms.", "Electrons between the atoms, as in an electride, count as an atom's unless the density has a maximum there."], "structure": {"cell": {"a": 15.303, "b": 3.84, "c": 9.236, "beta": 105.59}, "sites": [["Ca", "2a", 0, 0, 0], ["Ca", "4i", 0.1509, 0, 0.705], ["Ni", "4i", 0.2036, 0, 0.1016], ["Ni", "4i", 0.3543, 0, 0.5577], ["Ni", "4i", 0.4951, 0, 0.2433], ["Si", "2d", 0, 0.5, 0.5], ["Si", "4i", 0.0513, 0, 0.3595], ["Si", "4i", 0.2206, 0, 0.3704], ["Si", "4i", 0.3502, 0, 0.0581], ["Si", "4i", 0.3628, 0, 0.8088]], "relaxed_in": "r²SCAN", "starting_structure": "a calculated one from the Alexandria database"}, "values": {"mean_charges_e": {"Ca": 1.35, "Ni": -0.66, "Si": -0.01}, "charges_of_unlike_sites_e": {"Ni1": -0.53, "Ni2": -0.68, "Ni3": -0.76, "Si1": -0.06, "Si2": 0.11, "Si3": 0.07, "Si4": -0.19, "Si5": -0.01}, "mean_basin_volumes_Å3": {"Ca": 12.2, "Ni": 14.4, "Si": 15.4}}, "ground_state": {"method": "r²SCAN", "program": "our DFT code", "energy_above_hull_meV_per_atom": 54, "magnetic_order": "none"}, "run_times": {"this_property": ["Our DFT code, r²SCAN single point with Bader charges (18 atoms, 400 k-points): 30 s on 16 vCPUs (AMD EPYC)."]}}